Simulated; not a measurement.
{"material": "Al0.75Sc0.25N with La on 16.7% of the cation sites, stress-free", "wanted": "its permittivity, stiffness and piezoelectric constants", "series": ["Wurtzites with 8 La on cation sites, in a cell of 48 formula units, stress-free: the host changes", "Al0.75Sc0.25N with 8 X on cation sites, in a cell of 48 formula units, stress-free: the element X changes", "Al0.75Sc0.25N with n La on cation sites, in a cell of 48 formula units, stress-free: the number n changes"], "method": "Plane-wave PAW DFT in our DFT code, at 0 K, in a neutral periodic cell of 48 formula units, Al28Sc12La8N48, with a smooth cutoff centred at 570 eV (510 in HSE06). Structures were searched with the learned potential PET-MAD, and relaxed on the forces of r²SCAN+rVV10. The cations are in one fixed quasi-random arrangement. The cell's a and c are relaxed, and it keeps its hexagonal shape. Values in r²SCAN, PBEsol, LDA and HSE06 are each relaxed again in that functional, on its own lattice. Gaps are between the last filled and the first empty level on four k-points that include Γ, after a search for lower electronic states. Optical permittivities and Born charges are by perturbation theory, on k-points that our DFT code refines. The ions' harmonic response, the stiffness and the Berry phases are by finite differences on the k-point (¼, ¼, ¼), and in HSE06 on those four points.", "definitions": "Permittivities are relative and at fixed strain, stiffnesses are at fixed field, and piezoelectric constants are the proper ones. All are those of one domain, with no part from moving walls, hopping defects or a change of phase. Axis 3 is c, from a cation to the anion that it bonds along c, and the tensors are averaged about it. d33f = e33/C33 and e31f = e31 − e33·C13/C33 are a clamped film's, kt² = e33²/(e33² + ε₀·ε33·C33), and the sound speed is the longitudinal one at open circuit. The effective polar frequency is that at which one vibration with all the Born charges' strength would give the ions' part of the permittivity. The shifts are means along axis 3, for a field or a strain along it, and linearity is tested only there. Coordinations are Hoppe's effective ones.", "known_errors": ["Mean errors of r²SCAN+rVV10 against measurements at room temperature, with marks that were set beforehand: undoped wurtzites' stiffness, 5% on 15 values (mark 10%); undoped wurtzites' piezoelectric constants, 17% on 6 values (mark 20%); undoped wurtzites' static permittivity, 8% on 5 values (mark 15%); AlScN's stiffness, 5% on 14 values (mark 10%) and 8% on 6 changes with doping (mark 50%); AlScN's piezoelectric constants e, 10% on 11 values (mark 20%) and 22% on 2 changes with doping (mark 50%); AlScN's piezoelectric constants d, 13% on 7 values (mark 30%); d33 in wurtzite alloys other than AlScN, 57% on 4 values (mark 30%), which misses; their gain in d33, 37% on 6 changes with doping (mark 50%); AlN alloys' coupling, 36% on 7 values (mark 30%) and 65% on 2 changes with doping (mark 50%), which misses; AlN alloys' sound speed, 6% on 5 values (mark 7%) and 20% on 3 changes with doping (mark 50%); AlN alloys' static permittivity, 19% on 8 values (mark 20%); wurtzites' optical permittivity, 12% on 11 values (mark 10%) and 37% on 5 changes with doping (mark 50%), which misses.", "For AlN and its alloys alone, the sizes were off by these amounts: static permittivity −35 to +15% (9 values); constants e −13 to +24% (14 values); constants d −22 to +28% (9 values); coupling −4 to +94% (7 values); stiffness −16 to +14% (19 values); optical permittivity −6 to −3% (3 values).", "Most alloys' measured values are films' or resonators', and laboratories differ by up to about half, so that error may not all be the method's. Strained films, GaN's piezoelectric constants and hosts other than AlN, GaN and ZnO weren't checked against measurements.", "Against denser k-meshes, in three alloys, the semilocal permittivities, stiffnesses and e33 moved by 0.2% at most, and the shears' e by under 2%.", "In 8 polar cells VASP, along our DFT code's patterns of shifts, differed on average by 12.6% in the ions' part of ε33, 1.2% in e33 and 0.3% in C33.", "In 12 nitride alloys, the standard deviation between two or three quasi-random arrangements was 0 to 8% in e33, 1 to 12% in d33f and 0 to 5% in ε33."], "phases": {"wurtzite": {"static_permittivity_33": {"r²SCAN+rVV10": 16.04, "r²SCAN": 16.21, "PBEsol": 17.01, "LDA": 16.69, "HSE06": 15.68}, "static_permittivity_11": {"r²SCAN+rVV10": 12.76, "r²SCAN": 12.77, "PBEsol": 13.44, "LDA": 13.31, "HSE06": 12.22}, "optical_permittivity_33": {"r²SCAN+rVV10": 5.79, "r²SCAN": 5.76, "PBEsol": 6.39, "LDA": 6.36, "HSE06": 5.41}, "optical_permittivity_11": {"r²SCAN+rVV10": 5.69, "r²SCAN": 5.65, "PBEsol": 6.25, "LDA": 6.24, "HSE06": 5.3}, "e33_C_per_m2": {"r²SCAN+rVV10": 1.99, "r²SCAN": 1.93, "PBEsol": 2.16, "LDA": 2.26, "HSE06": 2.0}, "e31_C_per_m2": {"r²SCAN+rVV10": -0.68, "r²SCAN": -0.63, "PBEsol": -0.71, "LDA": -0.76, "HSE06": -0.64}, "e15_C_per_m2": {"r²SCAN+rVV10": -0.56, "r²SCAN": -0.53, "PBEsol": -0.57, "LDA": -0.61, "HSE06": -0.51}, "d33_pm_per_V": {"r²SCAN+rVV10": 17.5, "r²SCAN": 16.5, "PBEsol": 22.4, "LDA": 23.4, "HSE06": 17.4}, "d31_pm_per_V": {"r²SCAN+rVV10": -7.7, "r²SCAN": -7.2, "PBEsol": -9.7, "LDA": -10.2, "HSE06": -7.5}, "d15_pm_per_V": {"r²SCAN+rVV10": -8.7, "r²SCAN": -8.0, "PBEsol": -9.3, "LDA": -9.8, "HSE06": -7.4}, "d33f_pm_per_V": {"r²SCAN+rVV10": 9.25, "r²SCAN": 9.01, "PBEsol": 11.07, "LDA": 11.2, "HSE06": 9.36}, "e31f_C_per_m2": {"r²SCAN+rVV10": -1.74, "r²SCAN": -1.64, "PBEsol": -1.97, "LDA": -2.11, "HSE06": -1.71}, "thickness_coupling_kt2_percent": {"r²SCAN+rVV10": 11.5, "r²SCAN": 10.8, "PBEsol": 13.7, "LDA": 14.6, "HSE06": 11.9}, "C33_GPa": {"r²SCAN+rVV10": 215, "r²SCAN": 215, "PBEsol": 195, "LDA": 202, "HSE06": 213}, "C11_GPa": {"r²SCAN+rVV10": 219, "r²SCAN": 220, "PBEsol": 210, "LDA": 218, "HSE06": 225}, "C12_GPa": {"r²SCAN+rVV10": 130, "r²SCAN": 126, "PBEsol": 127, "LDA": 135, "HSE06": 126}, "C13_GPa": {"r²SCAN+rVV10": 115, "r²SCAN": 112, "PBEsol": 114, "LDA": 121, "HSE06": 114}, "C44_GPa": {"r²SCAN+rVV10": 65, "r²SCAN": 66, "PBEsol": 61, "LDA": 62, "HSE06": 69}, "sound_speed_along_c_km_per_s": {"r²SCAN+rVV10": 7.63, "r²SCAN": 7.61, "PBEsol": 7.34, "LDA": 7.42, "HSE06": 7.62}, "gap_eV": {"r²SCAN+rVV10": 2.5, "r²SCAN": 2.54, "PBEsol": 2.08, "LDA": 2.11, "HSE06": 3.31}, "lattice_constants_A": {"r²SCAN+rVV10": [3.364, 5.207], "r²SCAN": [3.37, 5.22], "PBEsol": [3.367, 5.181], "LDA": [3.34, 5.136], "HSE06": [3.369, 5.202]}, "what_explains_them_in_r²SCAN+rVV10": {"c_over_a": 1.548, "mean_u": 0.3928, "least_and_most_buckling_of_a_column_A": [0.22, 0.75], "volume_per_cation_site_A3": 25.51, "density_g_per_cm3": 4.175, "by_element": {"Al": {"coordination": 3.9, "bond_A": 1.923, "bader_charge_e": 2.48, "born_charge_11_33_e": [2.66, 2.74], "shift_against_N_pm_per_MV_per_cm": 0.36, "shift_against_N_pm_per_percent_of_strain": 0.89}, "La": {"coordination": 4.1, "bond_A": 2.344, "bader_charge_e": 1.8, "born_charge_11_33_e": [3.88, 3.88], "shift_against_N_pm_per_MV_per_cm": 0.53, "shift_against_N_pm_per_percent_of_strain": 1.68}, "Sc": {"coordination": 4.0, "bond_A": 2.107, "bader_charge_e": 1.88, "born_charge_11_33_e": [3.1, 3.33], "shift_against_N_pm_per_MV_per_cm": 0.58, "shift_against_N_pm_per_percent_of_strain": 2.1}, "N": {"coordination": 3.4, "bond_A": 1.971, "bader_charge_e": -2.22, "born_charge_11_33_e": [-2.98, -3.08]}}, "largest_shear_stress_that_the_held_shape_leaves_GPa": 1.0, "effective_polar_frequency_11_33_per_cm": [486, 418], "ions'_part_of_the_permittivity_33": {"linear": 10.24, "between fields of ±1 MV/cm": 10.2}, "with_the_ions_clamped": {"e33_C_per_m2": -0.65, "C33_GPa": 332}, "ions'_part_of_e33_C_per_m2": {"linear": 2.64, "between strains of ±0.5%": 2.64}}}}, "changes": {"from": "AlN with Sc on 25% of the cation sites, stress-free", "the wurtzite phase's static permittivity along c": {"r²SCAN+rVV10": 4.07, "r²SCAN": 4.23, "PBEsol": 4.21, "LDA": 4.11, "HSE06": 3.82, "methods_agree_on_the_sign": "yes"}, "the wurtzite phase's e33, in C/m²": {"r²SCAN+rVV10": -0.26, "r²SCAN": -0.24, "PBEsol": -0.2, "LDA": -0.23, "HSE06": -0.27, "methods_agree_on_the_sign": "yes"}, "the wurtzite phase's d33 with its plane clamped, in pm/V": {"r²SCAN+rVV10": 0.19, "r²SCAN": 0.35, "PBEsol": 0.52, "LDA": 0.36, "HSE06": 0.16, "methods_agree_on_the_sign": "yes"}, "the wurtzite phase's thickness coupling kt², in %": {"r²SCAN+rVV10": -4.6, "r²SCAN": -4.2, "PBEsol": -4.3, "LDA": -4.9, "HSE06": -4.7, "methods_agree_on_the_sign": "yes"}, "the wurtzite phase's C33, in GPa": {"r²SCAN+rVV10": -33, "r²SCAN": -36, "PBEsol": -29, "LDA": -28, "HSE06": -33, "methods_agree_on_the_sign": "yes"}}, "r²SCAN+rVV10_structure_of_the_wurtzite_phase": {"cell_A": [[10.091, 0.0, 0.0], [0.0, 11.652, 0.0], [0.0, 0.0, 10.414]], "fractional_positions": {"Al": "0.0039 0.0020 0.0053; 0.1630 0.2410 0.0214; 0.9944 0.1552 0.2484; 0.1691 0.4132 0.2296; 0.9957 0.0016 0.4979; 0.9974 0.1474 0.7534; 0.0029 0.4885 0.0209; 0.1649 0.9287 0.2546; 0.0101 0.5130 0.5048; 0.1588 0.7612 0.5157; 0.0000 0.6766 0.7606; 0.1583 0.9218 0.7493; 0.3483 0.1638 0.2527; 0.5009 0.4050 0.2641; 0.5162 0.2484 0.4921; 0.3374 0.4969 0.0217; 0.4942 0.7566 0.0120; 0.5018 0.9249 0.2491; 0.4843 0.7524 0.4921; 0.4894 0.9178 0.7602; 0.8491 0.2388 0.0057; 0.6692 0.1705 0.2412; 0.8359 0.2416 0.4949; 0.6740 0.1565 0.7598; 0.8339 0.7612 0.0141; 0.8334 0.9332 0.2432; 0.6553 0.4925 0.4887; 0.8465 0.9204 0.7737", "La": "0.1702 0.2532 0.4780; 0.1760 0.4194 0.7771; 0.0143 0.6734 0.2457; 0.6647 0.0183 0.5088; 0.8423 0.3986 0.7310; 0.6682 0.4859 0.0006; 0.8176 0.7539 0.5020; 0.6569 0.6748 0.7621", "Sc": "0.1684 0.7556 0.9790; 0.3204 0.9945 0.0089; 0.4918 0.2491 0.9944; 0.3352 0.9869 0.4866; 0.3302 0.1555 0.7492; 0.4927 0.4055 0.7171; 0.3349 0.6846 0.2426; 0.3344 0.5169 0.4698; 0.3339 0.6752 0.7373; 0.6673 0.9986 0.9832; 0.8375 0.3969 0.2640; 0.6546 0.6725 0.2353", "N": "0.0061 0.0019 0.1884; 0.1696 0.2388 0.2109; 0.9774 0.1538 0.4291; 0.1555 0.4445 0.4197; 0.9974 0.9945 0.6891; 0.1497 0.2290 0.7042; 0.0035 0.1599 0.9459; 0.1728 0.4118 0.0076; 0.0009 0.4805 0.1973; 0.1887 0.7871 0.1703; 0.0159 0.6698 0.4675; 0.1469 0.9159 0.4407; 0.0091 0.5305 0.6867; 0.1554 0.7624 0.7086; 0.9873 0.6539 0.9589; 0.1500 0.9275 0.9296; 0.3332 0.0054 0.2141; 0.5015 0.2509 0.1949; 0.3751 0.1567 0.4350; 0.5015 0.4032 0.4479; 0.3281 0.9871 0.6968; 0.5203 0.2249 0.6795; 0.3166 0.1658 0.9529; 0.4604 0.4120 0.9219; 0.3456 0.4936 0.2084; 0.4948 0.7734 0.1886; 0.3155 0.6961 0.4478; 0.5008 0.8996 0.4261; 0.3410 0.5127 0.6662; 0.4872 0.7777 0.6724; 0.3492 0.6553 0.9536; 0.4849 0.9041 0.9405; 0.6613 0.0095 0.1991; 0.8384 0.2275 0.1853; 0.6767 0.2022 0.4182; 0.8460 0.4154 0.4700; 0.6670 0.9903 0.7505; 0.8324 0.2006 0.6737; 0.6820 0.1819 0.9389; 0.8705 0.3942 0.9605; 0.6605 0.4835 0.2207; 0.8214 0.7759 0.1985; 0.6193 0.6475 0.4396; 0.8492 0.9331 0.4224; 0.6552 0.4932 0.6724; 0.8535 0.7678 0.7279; 0.6656 0.6894 0.9930; 0.8515 0.9174 0.9565"}}, "run_times": ["one phase's search with PET-MAD, and its r²SCAN+rVV10 relaxations in our DFT code, 2 runs (96 atoms): 244 to 362 s each on 4 vCPUs (AMD EPYC).", "r²SCAN+rVV10 relaxations and responses to fields and strains, for 1 phase, in our DFT code (96 atoms): 974 s on 16 vCPUs (AMD EPYC).", "the phases relaxed again in r²SCAN, in our DFT code, with steps from PET-MAD (96 atoms): 91 s on 8 vCPUs (AMD EPYC).", "r²SCAN relaxations and responses to fields and strains, for 1 phase, in our DFT code (96 atoms): 741 s on 16 vCPUs (AMD EPYC).", "the phases relaxed again in PBEsol, in our DFT code, with steps from PET-MAD (96 atoms): 75 s on 8 vCPUs (AMD EPYC).", "PBEsol relaxations and responses to fields and strains, for 1 phase, in our DFT code (96 atoms): 537 s on 16 vCPUs (AMD EPYC).", "the phases relaxed again in LDA, in our DFT code, with steps from PET-MAD (96 atoms): 45 s on 8 vCPUs (AMD EPYC).", "LDA relaxations and responses to fields and strains, for 1 phase, in our DFT code (96 atoms): 371 s on 16 vCPUs (AMD EPYC).", "HSE06 relaxations and responses to fields and strains, for 1 phase, in our DFT code (96 atoms): 161 s on one H200."]}